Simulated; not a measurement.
{"formula": "Sr4Ti5Si4O22", "space_group": "C2/m", "property": "surface energy and band edges", "of": {"face": "(0 0 1)", "terminations": ["2 O, with Sr2Si at 0.91 Å beneath it as cut", "2 O, with Ti4O4 at 1.28 Å beneath it as cut"]}, "method": {"name": "r²SCAN on a slab, with HSE06 for the band edges that are marked so", "program": "dft", "known_error": "In our tests on ten faces, ionisation energies were on average 0.4 eV off in HSE06 and 0.8 in r²SCAN, and up to 1.1 and 1.7 too low (MgO), and seven faces' affinities 0.3 and 0.4 eV off on average, and up to 0.9 and 1.2; the surface energy is untested."}, "notes": ["The band edges are the crystal's own, and leave out the face's states in the gap, which either side may hold.", "The cut breaks 15.3 Sr–O (2.61 to 2.98 Å) and 5.1 Ti–O (1.97 Å) bonds per nm², for the two new faces together.", "The slab's two sides differ, so its energy and stress are their means, and any pair of numbers is in the order of the terminations.", "The slab is bare and stoichiometric. A learned potential (PET-OMat) chose its cut and starting positions, from which r²SCAN relaxed it, with its middle held. A reconstruction may have been missed.", "The remaining notes are on the crystal's structure and ground state.", "The gap in r²SCAN is typically 20 to 30% too narrow, by our tests."], "structure": {"cell": {"a": 13.962, "b": 5.631, "c": 11.887, "beta": 114.35}, "sites": [["Sr", "4i", 0.265, 0, 0.233], ["Sr", "4i", 0.4538, 0, 0.7604], ["Ti", "2a", 0, 0, 0], ["Ti", "4h", 0, 0.2574, 0.5], ["Ti", "4i", 0.2265, 0, 0.4995], ["Si", "4i", 0.0943, 0, 0.7701], ["Si", "4i", 0.3427, 0, 0.9534], ["O", "4i", 0.0302, 0, 0.8563], ["O", "4i", 0.0951, 0, 0.5004], ["O", "4i", 0.2215, 0, 0.8449], ["O", "4i", 0.3534, 0, 0.0905], ["O", "4i", 0.4075, 0, 0.5006], ["O", "8j", 0.0635, 0.2348, 0.6819], ["O", "8j", 0.1055, 0.2604, 0.0814], ["O", "8j", 0.2083, 0.2499, 0.3819]], "relaxed_in": "r²SCAN", "starting_structure": "a measured one from the Crystallography Open Database", "slab": {"atoms": 70, "thickness_A": 21.7, "surface_cell": {"a": 5.63, "b": 7.53, "gamma": 112.0}}}, "values": {"mean_surface_energy_J_per_m2": 1.17, "ionisation_energy_eV": [6.22, 8.5], "electron_affinity_eV": [3.81, 6.08], "ionisation_energy_hse06_eV": [7.01, 9.29], "electron_affinity_hse06_eV": [3.42, 5.71], "filled_surface_states_above_valence_top_eV": 1.15, "mean_tensile_surface_stress_averaged_over_directions_N_per_m": 0.5, "outer_atoms_move_out_from_slab_middle_A": [{"O": -0.03}, {"O": -0.04}]}, "ground_state": {"method": "r²SCAN", "program": "dft", "energy_above_hull_meV_per_atom": 0, "magnetic_order": "none"}, "run_times": {"this_property": ["The learned potential PET-OMat, first guess at the structure, which DFT may not use (35 atoms): 21 s on 4 vCPUs (AMD EPYC).", "The learned potential PET-OMat, screening and relaxations of candidate slabs, 6 runs: from 9 s (at most 128 atoms) to 18 min (at most 128 atoms, 12 faces) on 16 vCPUs, summing to 41 min.", "r²SCAN single point, 13 runs (cell with vacuum): from 18 s (35 atoms, 16 k-points) to 89 s (210 atoms, 4 k-points) on 16 vCPUs (AMD EPYC), summing to 8.6 min.", "r²SCAN single point (35 atoms, 9 k-points, cell with vacuum): 59 s on 4 vCPUs (AMD EPYC).", "r²SCAN single point, 3 runs (35 atoms): from 41 s (32 k-points) to 52 s (36 k-points) on 4 vCPUs (Intel Xeon), summing to 2.3 min.", "r²SCAN relaxation in a fixed cell, 8 runs (cell with vacuum): from 21 s (35 atoms, 9 k-points, 6 steps) to 2.7 min (210 atoms, 4 k-points, 9 steps) on 16 vCPUs (AMD EPYC), summing to 9.7 min.", "r²SCAN single point with band energies, 4 runs (cell with vacuum): from 72 s (70 atoms, 16 k-points, bands at 26 k-points) to 4.6 min (210 atoms, 4 k-points, bands at 14 k-points) on 16 vCPUs (AMD EPYC), summing to 9.6 min.", "r²SCAN single point with band energies, 2 runs (35 atoms, bands at 1 k-point): 15 s (25 k-points) and 17 s (24 k-points) on 4 vCPUs (AMD EPYC).", "HSE06 single point with band energies (35 atoms, 24 k-points, bands at 2 k-points): 58 s on 16 vCPUs (AMD EPYC).", "HSE06 single point, 4 runs (cell with vacuum): from 46 s (35 atoms, 9 k-points) to 3.6 min (70 atoms, 6 k-points) on 16 vCPUs, summing to 10 min.", "Together these used 22 vCPU-hours.", "These runs were for 4 cuts of its faces together."]}}